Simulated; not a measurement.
{"step": "SiHN(CH3)2* → N(CH3)2* + SiH*", "face": "Mo(111)", "about": "Part of a network of reactions for the thermal atomic layer deposition of Mo on itself. The slab was cut from the crystal at rev-vdW-DF2's lattice (a = 3.149 Å), and is 9.7 Å thick, with its lowest 50% of atoms held. In rev-vdW-DF2 its surface energy is 8% above that of the lowest face that was tried, (110). In rev-vdW-DF2's tests of this slab with Cl, CO and an adatom, a finer k-mesh than the energies' moved an energy of adsorption by up to 0.03 eV (1.5%), a wider cell (where the site was the same) by 0.010 eV (0.6%), and more held layers by 0.06 eV (3.7%), where the percentages are of those energies' mean size.", "method": "Plane-wave PAW DFT in our DFT code. rev-vdW-DF2 made the structures and vibrations, from starts that learned potentials proposed, and r²SCAN+rVV10, optB88-vdW and RPBE are single points on those structures. optB88-vdW is close kin to rev-vdW-DF2, so their agreement shows little, and RPBE has no dispersion, so it binds large fragments too weakly. A star marks what is adsorbed. Each fragment is alone in its cell on a clean face, where a film that grows is crowded and rough. Energies are electronic, with no zero-point energy unless they say so. The slab is Mo84, with its lowest 42 atoms held, in a cell of 1.20 nm² by 27.5 Å, with a dipole correction. Its k-mesh is 2×2 shifted for structures and 3×3 shifted for energies, which are extrapolated from a Gaussian smearing of 0.2 eV. Each energy had a search for lower electronic states. rev-vdW-DF2's also tested for a magnet, and the other methods have spin only where it found one. Wavenumbers are with the slab held still, so by the reduced mass the stretch of a bond to one of its atoms is too low, by up to about half where that atom is much the lighter. Reactants and products are each at their lowest found, and apart, from runs that aren't among those timed here. Atoms count as bonded within 1.22 times the sum of their covalent radii plus 0.1 Å, and hollows of different stacking aren't told apart.", "search": "The learned potential PET-MAD began 18 scans and 40 guesses with the bonds half made, and refined the lowest, which it also tried at 24 other places. Another learned potential climbed from 32 copies of the lowest tops. DFT tried 1 of the lowest paths, and a lower one may exist. Moves between sites and conformers are taken to be faster than the step. One calculator jumped between all these structures, which is the likely cause of any warning on its trajectory's energy.", "known_errors": ["Against 15 barriers of small molecules on Ru, Rh, Ir and NiAl, derived from measurements (three are those of functionals that match molecular beams, one of them RPBE), the mean absolute error was 0.41 eV (46% of the mean size) in rev-vdW-DF2, 0.50 (55%) in r²SCAN+rVV10, 0.35 (39%) in optB88-vdW and 0.16 (18%) in RPBE. On average rev-vdW-DF2 put the 7 from the gas 0.56 eV (77%) too low, the 5 splittings on the surface 0.29 eV (31%) too low and the 3 recombinations 0.28 eV (22%) too high. In rev-vdW-DF2, 29 differences between them of over 0.2 eV (0.87 on average) were 58% off, and 86% had the right sign. So rev-vdW-DF2 missed our pass mark (0.2 eV and 25%, with differences under 50% off and 85% right in sign). RPBE met it. Trends between faces are barely tested. No measured case had a halogen, a precursor or a large ligand, or was on Mo or a silicide.", "A random 162 steps were searched again on PET-MAD alone, about three times as hard and from another seed. In rev-vdW-DF2 its top was over 0.1 eV lower (about 14% of a typical barrier) in 24, and that much higher in 11. Only 10 of the lower ones were converged saddles that lead to the products, and those were at most 0.5 eV lower.", "As a test of the program alone, VASP made r²SCAN+rVV10 single points on the same structures for 1099 steps of smaller fragments without spin. Its barriers differed from our DFT code's by a mean 0.004 eV (0.6% of their mean size), and by at most 0.03."], "outcome": "The top is a saddle that was converged on DFT's forces, with a negative curvature along its mode. DFT relaxations from its two sides gave the structures before and after it. Those could stop at 0.05 eV/Å, so either may be a shelf and no true minimum.", "top_above_the_reactants_eV": {"rev-vdW-DF2": 0.49, "r²SCAN+rVV10": 0.56, "optB88-vdW": 0.47, "RPBE": 0.4, "range": "0.16 eV, 33% of their mean size (0.09 eV without RPBE)"}, "reaction_energy_eV": {"rev-vdW-DF2": -0.2, "r²SCAN+rVV10": -0.3, "optB88-vdW": -0.2, "RPBE": -0.07, "range": "0.23 eV, 119% of their mean size (0.10 eV without RPBE)", "signs": "agree"}, "rates": {"about": "By transition-state theory, at kT/h over the highest in free energy of the top and the two sides, with no tunnelling, diffusion or count of equivalent paths. Where two fragments meet, a constant is per site, and is to be multiplied by both coverages. The adsorbate's atoms vibrate harmonically on a rigid slab, with imaginary modes and those under 50 cm⁻¹ raised to that, which understates the entropy of what is loosely bound.", "°C": [200, 300, 400], "forward": {"rev-vdW-DF2_zero_point_change_to_the_top_eV": -0.06, "rev-vdW-DF2_prefactor_over_the_top_at_300_°C_per_s": "2.3e+13", "log10_rate_constant_per_s": {"rev-vdW-DF2": [8.8, 9.7, 10.3], "r²SCAN+rVV10": [8.0, 9.0, 9.7], "optB88-vdW": [9.0, 9.8, 10.4], "RPBE": [9.7, 10.4, 10.9], "range": [1.7, 1.4, 1.2], "range_without_RPBE": [1.0, 0.8, 0.7]}}, "backward": {"rev-vdW-DF2_zero_point_change_to_the_top_eV": 0.02, "rev-vdW-DF2_prefactor_over_the_top_at_300_°C_per_s": "7.8e+12", "log10_rate_constant_per_s": {"rev-vdW-DF2": [5.4, 6.7, 7.6], "r²SCAN+rVV10": [3.5, 5.2, 6.3], "optB88-vdW": [5.6, 6.9, 7.8], "RPBE": [7.7, 8.6, 9.3], "range": [4.2, 3.4, 3.0], "range_without_RPBE": [2.1, 1.7, 1.5]}}}, "in_rev-vdW-DF2": {"apart": {"SiHN(CH3)2*": "N to 1 Mo; Si to 7 Mo; H to 1 Mo", "N(CH3)2*": "N to 2 Mo", "SiH*": "Si to 7 Mo; H to 1 Mo"}, "along_the_path": {"before": {"eV_against_the_top_on_the_structures_mesh": -0.47, "parting_N5–Si10_Å": 1.87, "bonded": "N to 1 Mo; Si to 7 Mo; H to 1 Mo"}, "top": {"eV_against_the_top_on_the_structures_mesh": 0.0, "parting_N5–Si10_Å": 2.52, "bonded": "N to 1 Mo; Si to 7 Mo; H to 1 Mo"}, "after": {"eV_against_the_top_on_the_structures_mesh": -0.86, "parting_N5–Si10_Å": 4.34, "bonded": "N to 2 Mo; Si to 7 Mo; H to 1 Mo"}}, "at_the_top": {"bonds_to_the_slab_Å": {"N5–Mo(s)": [2.06], "Si10–Mo(s)": [2.51, 2.56, 2.71, 2.74, 2.91, 2.96, 3.13], "H11–Mo(s)": [1.96]}, "own_bonds_Å": {"C1–N5": 1.46, "N5–C6": 1.46, "Si10–H11": 1.65}, "bader_charge_e": -0.77, "bader_charges_e": {"C1": 0.33, "N5": -1.1, "C6": 0.31, "Si10": 0.25}, "work_function_eV": {"clean": 4.27, "with_it": 3.97}, "d_band_centre_of_the_bonded_atoms_when_clean_eV": -0.17, "largest_move_of_a_slab_atom_Å": 0.19, "wavenumbers_cm-1": "183i 57 86 117 186 196 205 244 250 257 319 483 499 905 997 1022 1055 1094 1123 1208 1338 1377 1396 1407 1419 1422 1438 2870 2873 2925 2934 2955 2972", "structure_Å": "C1 0.00 0.00 2.96; H2 0.99 0.04 3.45; H3 -0.10 0.89 2.31; H4 -0.78 0.04 3.74; N5 -0.12 -1.21 2.16; C6 -0.19 -2.41 3.01; H7 0.75 -2.53 3.58; H8 -0.34 -3.31 2.39; H9 -1.03 -2.33 3.73; Si10 -2.28 -1.09 0.88; H11 -2.46 0.36 1.65; Mo(s) 0.34 -1.46 0.17; Mo(s) -2.13 -1.01 -1.62; Mo(s) -0.45 0.90 -0.71; Mo(s) -4.68 -0.52 -0.69; Mo(s) -1.30 -3.41 -0.68; Mo(s) -3.83 -2.94 0.04; Mo(s) -2.98 1.40 0.07"}}, "run_times": ["a search for a fragment's poses with the learned potential PET-MAD (95 atoms): 610 s on 16 vCPUs (AMD EPYC).", "a search for a step's saddles with the learned potential PET-MAD (95 atoms): 919 s on 16 vCPUs (AMD EPYC).", "rev-vdW-DF2 search for a saddle and its ends in our DFT code, with the learned potential PET-MAD choosing the steps (95 atoms): 784 s on 16 vCPUs (AMD EPYC).", "rev-vdW-DF2 relaxation of a slab in our DFT code (84 atoms): 71 s on 16 vCPUs (Intel Xeon).", "rev-vdW-DF2 single point on a slab in our DFT code, with a search for lower electronic states, 3 runs (84 to 95 atoms): 73 to 1,489 s each on 16 vCPUs (AMD EPYC, Intel Xeon).", "r²SCAN+rVV10 single point on a slab in our DFT code, with a search for lower electronic states, 2 runs (84 to 95 atoms): 220 to 269 s each on 16 vCPUs (AMD EPYC).", "optB88-vdW single point on a slab in our DFT code, with a search for lower electronic states, 2 runs (84 to 95 atoms): 70 to 112 s each on 16 vCPUs (AMD EPYC).", "RPBE single point on a slab in our DFT code, with a search for lower electronic states, 2 runs (84 to 95 atoms): 60 to 80 s each on 16 vCPUs (AMD EPYC).", "searches for saddles and their ends with a learned potential, and not DFT (95 atoms): 35 s on one shared H100.", "rev-vdW-DF2 force constants of an adsorbate by finite differences in our DFT code, 2 runs (95 atoms): 865 to 2,786 s each on 16 vCPUs (Intel Xeon)."]}